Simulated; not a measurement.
{"formula": "ZrNb2Al5", "space_group": "I4/mmm", "property": "orbital make-up of the electronic states", "method": {"name": "r²SCAN, with Löwdin's projections of the states", "program": "our DFT code", "known_error": "In our tests on 61 crystals, our DFT code and VASP agreed within 0.05 eV on a centre and 1 point on a share nine times in ten, but another choice of orbitals often changes a share by 10 to 60% of itself, and typically moves a centre by 0.1 eV, or by 0.3 for an early metal's d and 0.7 for a metal's p."}, "notes": ["Our DFT code projects the states on free atoms' orbitals, made orthogonal by Löwdin's method, and our own script averages over energy, so counts and shares are approximate.", "A shell's centre is the mean energy of the middle 80% of its filled states, over all its element's atoms, and its marks are the means around their 10% and 90% points. Its count includes its share of the bonds, so a formally empty shell has one too.", "Energies are from the Fermi level, and states are counted down to −17 eV. A shell may have gaps between its marks, so its centre is a mean and needn't be a level. Weight in a distant band can pull a mark far out, and the centre too.", "Densities of states are of both spins, and are converged to about 5%, except beside narrow peaks and in dips. Those at the Fermi level are averaged over about 0.1 eV, so beside a steep edge they take in its tail.", "The rest of the states lies in shells that aren't named, such as most elements' outer s, or in no orbital, as between the atoms. Most metals' empty p shells aren't projected on, so their neighbours' counts and shares take in part of that weight."], "structure": {"cell": {"a": 4.025, "c": 16.727}, "sites": [["Zr", "2a", 0, 0, 0], ["Nb", "4e", 0, 0, 0.2457], ["Al", "2b", 0, 0, 0.5], ["Al", "8g", 0, 0.5, 0.1274]], "relaxed_in": "r²SCAN", "starting_structure": "a calculated one from the Alexandria database"}, "values": {"filled_shells": {"Zr 4d": {"electrons_per_atom": 3.5, "centre_eV": -2.44, "lower_mark_eV": -5.6, "upper_mark_eV": -0.6}, "Nb 4d": {"electrons_per_atom": 4.4, "centre_eV": -2.38, "lower_mark_eV": -5.1, "upper_mark_eV": -0.6}, "Al 3p": {"electrons_per_atom": 2.1, "centre_eV": -3.59, "lower_mark_eV": -7.4, "upper_mark_eV": -1.2}}, "states_at_the_fermi_level_per_eV_per_atom": 0.39, "mean_states_per_eV_per_atom_in_ranges_from_the_fermi_level": {"−1.5 to 0 eV": 0.45, "−0.3 to 0 eV": 0.41, "0 to 0.3 eV": 0.4, "0 to 1.5 eV": 0.5}, "shares_at_the_fermi_level_percent": {"Nb 4d": 44, "Al 3p": 26, "Zr 4d": 20, "the rest": 10}, "states_at_the_fermi_level_per_eV_per_atom_of_its_element": {"Zr 4d": 0.62, "Nb 4d": 0.7, "Al 3p": 0.16}}, "ground_state": {"method": "r²SCAN", "program": "our DFT code", "energy_above_hull_meV_per_atom": 43, "magnetic_order": "none"}, "notes_on_the_results": {"notes": ["Within 1.5 eV of the Fermi level the density of states, per eV and atom and averaged over about 0.1 eV, is highest (0.77) at the lower end of that range. Within 1.5 eV of the Fermi level it is lowest (0.28) at +0.40 eV."]}, "run_times": {"this_property": ["Our DFT code, r²SCAN single point with density of states (8 atoms, 9×9×9 k-mesh, 17×17×17 k-mesh for the density of states): 19 s on 16 vCPUs (Intel Xeon)."]}}